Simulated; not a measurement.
{"title": "On bare α-Al₂O₃(0001), SiF₄ converts the oxide: one Al atom leaves with F ligands, and the rest of the reagent stays", "sort": "conversion", "process": "A model of a step in thermal atomic layer etching. Materials and reagents are varied systematically, so this pair needn't be a known or workable etch.", "surface": "bare α-Al₂O₃(0001). The reacting atom is one of the top Al atoms, chosen for its low coordination. It starts with 3 O as neighbours.", "notation": "Each energy is that of its equation's right side less the left, so it's negative where energy is released. What isn't in square brackets is a gas.", "series": [{"series": "On oxides, SiF₄ converts the oxide: a metal atom leaves with F ligands, and the rest of the reagent stays", "what_changes": "the surface", "here": "bare α-Al₂O₃(0001)"}, {"series": "On bare α-Al₂O₃(0001), a reagent converts the oxide: one Al atom leaves with F ligands, and the rest of the reagent stays", "what_changes": "the reagent", "here": "SiF₄"}], "method": {"slab": "The slab was cut from the bulk crystal, with 4 Al–O₃–Al layers, of which the lowest is held. Its back is bare and relaxed. For this record DFT relaxed all but the 35 held atoms of the slab's 140 (Al₅₆O₈₄), in a periodic cell of 12.58 by 12.58 Å at 120° (1.37 nm²) that is 27.5 Å high.", "dft": "Plane-wave PAW DFT in our DFT code, with a cutoff of 570 eV (around which the plane waves fade out), the Γ point alone, Gaussian smearing of 0.02 eV and a dipole correction. Each gas is one molecule in a box, at the same cutoff. Structures were converged on r²SCAN+rVV10's own forces, to 0.03 eV/Å unless a doubt says otherwise, by our optimiser, in which a learned potential only chooses the next point. Each energy is then a single point with a search for lower electronic states, magnetic ones included. The values in HSE06-D3(BJ), rev-vdW-DF2, RPBE and ωB97M-V are such single points on r²SCAN+rVV10's structures, and not those methods' own minima or saddles. RPBE has no dispersion term, so can put a state that dispersion binds, as it does a large adsorbed molecule, far too high.", "search": "Each changed surface was searched with the potential PET-MAD-S 1.6, learned from r²SCAN without spin, with D3(BJ) added, in 432 relaxations from random starts, short hot dynamics, ligands placed anew and hops of anions. Only forms in which every ligand is whole and bonded to some metal atom or the new centre, and no other metal atom has moved by over 1.6 Å, were counted. Those counts include a deeper search, from new starts and with more moves of anions, for the surface with 1 Si in place of its Al atom, and 1 F adsorbed. Molecules' shapes and spins were searched with the learned potential OrbMol-v2. DFT relaxed the lowest one or few of each, and its own lowest is given. A lower form may exist."}, "known_errors": ["This sort of step hasn't been checked against measurements on surfaces.", "A search with twice the effort and another seed led DFT to a form of one of the changed surfaces over 0.1 eV lower in 11 of 46 repeated cases (by up to 1.33 eV). Those repeats were made without any deeper search. On halides, slabs with 1.5 to 2.1 times the atoms changed 12 cases' energies by 0.076 eV on average (2.1% of their mean size), and by at most 0.22. VASP, on the same structures and where it found the same total moments, changed 26 cases' energies by 0.035 eV on average (1.3% of their mean size), and by at most 0.18. A finer k-mesh changed 24 cases' energies by 0.007 eV on average (0.2% of their mean size), and by at most 0.08.", "With two or more ligands on the atom, one search alone can miss a far lower form. ", "Molecules and crystals passed our check of the changes between like cases, against measured or tabulated enthalpies, which include the vibrations that these energies lack. r²SCAN+rVV10's mean errors, with their shares of the enthalpies' mean size, were 0.17 eV (5%) for 19 sublimations of halides, 0.10 eV (9%) for 13 gaseous dimers and adducts, 0.31 eV (33%) for 9 gas reactions that each exchange two to four F for Cl (half of it from InF₃ alone) and 0.33 eV (35%) for 4 reactions that form gaseous acetylacetonates. In the first two groups its values mostly lie above the enthalpies. On r²SCAN+rVV10's structures the four shares were 4, 8, 50 and 52% in HSE06-D3(BJ); 11, 10, 39 and 46% in rev-vdW-DF2; 43, 42, 41 and 53% in RPBE; 4, 5, 35 and 24% in ωB97M-V.", "Energies are electronic ones, extrapolated to no smearing, with no zero-point, thermal or entropy terms and no spin–orbit coupling. They hold for this slab and coverage, and the slab's size wasn't varied for this case.", "These are differences between minima. No barrier was calculated, nor any decomposition of the ligands, and each gas is the one written molecule, though some would condense or form larger ones.", "A conversion counts from the free reagent and the bare surface, so it includes the binding of all that stays. The merely adsorbed reagent may lie far lower, so a negative value doesn't show that the oxide is etched."], "values": [{"quantity": "energy of the conversion", "definition": "[the starting surface] + SiF₄ → [the surface with 1 Si in place of its Al atom, and 1 F adsorbed] + AlF₃", "eV": {"r²SCAN+rVV10": -0.75, "HSE06-D3(BJ)": -0.77, "rev-vdW-DF2": -0.9, "RPBE": -0.92, "ωB97M-V": -0.84}, "agreement": "The 4 methods with dispersion agree on the sign, and span 0.15 eV, or 20% of r²SCAN+rVV10's value. RPBE, without dispersion, has the same sign as r²SCAN+rVV10."}], "states": {"about": "All of these are r²SCAN+rVV10's, unless a key names another method. An atom's number is its place in the cell, and a bonded neighbour is any atom within about 1.3 times the sum of the covalent radii. A slab's gap and edges are those of the whole thin slab at its k-points, surface states and underside included, so they aren't the material's own. Where a molecule has no bound empty level, its LUMO is a state of its box. The dipole is the whole cell's, and is positive where its positive end is on top. Numbers differ from state to state. Positions are those of the reacting atom, its ligands and their bonded neighbours, or of the atoms around a vacancy, with the vacuum along +z.", "each": [{"state": "the starting surface", "formula": "Al₅₆O₈₄", "bonded_neighbours_Å": {"Al139": "O130 1.69, O126 1.69, O118 1.69"}, "bonds_that_tie_it_to_the_surface_Å": {"Al139": [1.69, 1.69, 1.69]}, "bader_charges_e": {"Al139": 2.55}, "gap_eV": {"r²SCAN+rVV10": 5.37, "HSE06-D3(BJ)": 6.18}, "band_edges_from_the_vacuum_eV": {"r²SCAN+rVV10": {"highest_filled": -6.65, "lowest_empty": -1.28}, "HSE06-D3(BJ)": {"highest_filled": -7.37, "lowest_empty": -1.19}}, "dipole_e_Å": 0.01, "positions_Å": "O118 10.56 3.56 12.62; O126 8.71 5.81 12.62; O130 7.69 3.08 12.62; Al139 8.98 4.15 12.76"}, {"state": "SiF₄", "formula": "SiF₄", "bonded_neighbours_Å": {"Si1": "F4 1.56, F5 1.56, F2 1.56, F3 1.56"}, "bader_charges_e": {"Si1": 3.4, "F5": -0.85}}, {"state": "the surface with 1 Si in place of its Al atom, and 1 F adsorbed", "formula": "Al₅₅SiO₈₄F", "bonded_neighbours_Å": {"Si140": "F141 1.58, O126 1.63, O118 1.63, O130 1.63"}, "bonds_that_tie_it_to_the_surface_Å": {"Si140": [1.63, 1.63, 1.63]}, "ligands'_bonds_to_metal_atoms_Å": ["F: F141–Si140 1.58"], "bader_charges_e": {"Si140": 3.35, "F141": -0.87}, "gap_eV": {"r²SCAN+rVV10": 5.42, "HSE06-D3(BJ)": 6.24}, "band_edges_from_the_vacuum_eV": {"r²SCAN+rVV10": {"highest_filled": -7.02, "lowest_empty": -1.61}, "HSE06-D3(BJ)": {"highest_filled": -7.77, "lowest_empty": -1.53}}, "dipole_e_Å": -0.27, "positions_Å": "O118 10.43 3.61 12.58; O126 8.73 5.67 12.58; O130 7.80 3.17 12.58; Si140 8.98 4.15 13.11; F141 8.98 4.15 14.69"}, {"state": "AlF₃", "formula": "AlF₃", "bonded_neighbours_Å": {"Al1": "F4 1.63, F3 1.63, F2 1.63"}, "bader_charges_e": {"Al1": 2.6, "F2": -0.87, "F3": -0.87, "F4": -0.87}, "homo_lumo_gap_eV": {"r²SCAN+rVV10": 8.18, "HSE06-D3(BJ)": 9.33}, "positions_Å": "Al1 8.02 8.16 7.73; F2 8.25 8.48 9.31; F3 8.06 6.62 7.20; F4 7.74 9.38 6.69"}]}, "run_times": ["r²SCAN+rVV10 relaxation in our DFT code, with the learned potential PET-MAD choosing the steps, 2 runs (140 to 141 atoms): 36 to 43 s each on 16 vCPUs (AMD EPYC).", "r²SCAN+rVV10 single point in our DFT code, with a search for lower electronic states, 2 runs (140 to 141 atoms): 47 to 126 s each on 16 vCPUs (AMD EPYC, Intel Xeon).", "search for low forms with the learned potential PET-MAD and D3(BJ), 4 runs (141 to 142 atoms): 1,465 to 5,005 s each on 16 vCPUs (AMD EPYC, Intel Xeon).", "search for low forms with the learned potential PET-MAD and D3(BJ) (140 atoms): 2,277 s on 32 vCPUs (Intel Xeon).", "rev-vdW-DF2 single point in our DFT code, with a search for lower electronic states, 2 runs (140 to 141 atoms): 32 to 72 s each on 16 vCPUs (AMD EPYC, Intel Xeon).", "RPBE single point in our DFT code, with a search for lower electronic states, 2 runs (140 to 141 atoms): 20 to 81 s each on 16 vCPUs (AMD EPYC, Intel Xeon).", "HSE06-D3(BJ) single point in our DFT code, with a search for lower electronic states (140 atoms): 16 s on one H200.", "ωB97M-V single point in our DFT code, with a search for lower electronic states (140 atoms): 20 s on one H200.", "search for a molecule's low forms with the learned potential OrbMol-v2, 2 runs (4 to 5 atoms): 18 to 21 s each on 8 vCPUs (AMD EPYC).", "r²SCAN+rVV10 relaxation of a molecule in our DFT code, with the learned potential OrbMol-v2 choosing the steps, 2 runs (4 to 5 atoms): 13 to 15 s each on 16 vCPUs (AMD EPYC).", "r²SCAN+rVV10 single point of a molecule in our DFT code, with a search for lower electronic states, 2 runs (4 to 5 atoms): 29 to 31 s each on 8 vCPUs (AMD EPYC).", "rev-vdW-DF2 single point of a molecule in our DFT code, with a search for lower electronic states, 2 runs (4 to 5 atoms): 18 to 24 s each on 8 vCPUs (AMD EPYC).", "RPBE single point of a molecule in our DFT code, with a search for lower electronic states, 2 runs (4 to 5 atoms): 10 s each on 8 vCPUs (AMD EPYC).", "HSE06-D3(BJ) single point of a molecule in our DFT code, with a search for lower electronic states, 2 runs (4 to 5 atoms): 20 to 26 s each on 8 vCPUs (AMD EPYC).", "ωB97M-V single point of a molecule in our DFT code, with a search for lower electronic states, 2 runs (4 to 5 atoms): 57 to 63 s each on 8 vCPUs (AMD EPYC).", "HSE06-D3(BJ) single point in our DFT code, with a search for lower electronic states (141 atoms): 442 s on 16 vCPUs (AMD EPYC 9755).", "ωB97M-V single point in our DFT code, with a search for lower electronic states (141 atoms): 909 s on 16 vCPUs (Intel Xeon)."]}